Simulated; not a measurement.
{"formula": "Y14ScIn", "space_group": "P4/mmm", "property": "surface energy and work function", "of": {"face": "(1 0 0)", "terminations": ["4 Y, with Y3Sc at 1.78 Å beneath it as cut", "Y3In, with 4 Y at 1.79 Å beneath it as cut"]}, "method": {"name": "r²SCAN on a slab", "program": "dft", "known_error": "In our r²SCAN tests on four faces of Fe and Ni, work functions were 0.25 to 1.0 eV too low, and Fe's mean surface energy matched measurement; other magnets' are untested."}, "notes": ["The slab was started in the crystal's magnetic order, and no other was tried at the face.", "The surface stress is rough: in our test on one face of a metal, it went from 0.8 to 1.9 N/m with the mesh and the thickness.", "The moments are sizes, for each element's outermost atoms, however deep those lie. Each is within a sphere whose radius is about 0.4 of its atom's shortest bond, so a change in that bond at the face changes the value by that alone.", "The cut breaks 25.2 Y–Y (3.51 to 3.61 Å), 7.0 Y–In (3.51 to 3.56 Å) and 1.4 Y–Sc (3.56 Å) bonds per nm², for the two new faces together.", "The slab's two sides differ, so its energy and stress are their means, and any pair of numbers is in the order of the terminations.", "The slab is bare and stoichiometric. A learned potential (PET-OMat) chose its cut and starting positions, from which r²SCAN relaxed it, with its middle held. A reconstruction may have been missed, and no other thickness was tried.", "The remaining notes are on the crystal's structure and ground state.", "r²SCAN can give a metal moments that are too large, or that the real one lacks, and can choose the wrong order."], "caution": "Some of these results are doubtful; see the notes after them.", "structure": {"cell": {"a": 7.125, "c": 10.036}, "sites": [["Y", "1a", 0, 0, 0], ["Y", "1c", 0.5, 0.5, 0], ["Y", "2e", 0, 0.5, 0.5], ["Y", "2f", 0, 0.5, 0], ["Y", "8r", 0.2493, 0.2493, 0.2571], ["Sc", "1b", 0, 0, 0.5], ["In", "1d", 0.5, 0.5, 0.5]], "relaxed_in": "r²SCAN", "starting_structure": "a calculated one from the Alexandria database", "slab": {"atoms": 64, "thickness_A": 14.2, "surface_cell": {"a": 7.12, "b": 20.07, "gamma": 90.0}}}, "values": {"mean_surface_energy_J_per_m2": 1.07, "work_function_eV": [3.02, 3.03], "mean_tensile_surface_stress_averaged_over_directions_N_per_m": 0.7, "outer_atoms_move_out_from_slab_middle_A": [{"Y": -0.09}, {"Y": {"least": -0.12, "greatest": -0.02}, "In": -0.41}], "moment_within_spheres_of_topmost_atoms_μB": [{"Y": 0.35}, {"Y": 0.03}], "their_moment_within_spheres_in_the_crystal_μB": [{"Y": 0.0}, {"Y": {"least": 0, "greatest": 0.31}}]}, "ground_state": {"method": "r²SCAN", "program": "dft", "energy_above_hull_meV_per_atom": 77, "magnetic_order": "antiferromagnetic"}, "notes_on_the_results": {"notes": ["Those differ slightly, which adds to the error of any difference between the runs, and can by itself fail a check.", "The final run lies 0.02 J/m² above the end of the relaxation, so it may be in another state of its spins or orbitals, in which the atoms weren't relaxed.", "The final run leaves forces of up to 0.15 eV/Å, so the moves are rough.", "Another cut of this face gives 1.06 J/m², as the mean of its two sides."]}, "run_times": {"this_property": ["The learned potential PET-OMat, first guess at the structure, which DFT may not use (32 atoms): 10 s on 4 vCPUs (Intel Xeon).", "The learned potential PET-OMat, screening and relaxations of candidate slabs, 3 runs (at most 96 atoms): from 42 s (1 face) to 1.8 min (8 faces) on 16 vCPUs (AMD EPYC), summing to 3.5 min.", "r²SCAN relaxation in a fixed cell, 5 runs (spin-polarised, cell with vacuum): from 12 min (32 atoms, 36 k-points, 5 steps) to 25 min (64 atoms, 12 k-points, 8 steps) on 16 vCPUs (Intel Xeon), summing to 97 min.", "r²SCAN relaxation in a fixed cell (64 atoms, 12 k-points, spin-polarised, cell with vacuum, 6 steps): 15 min on 32 vCPUs (Intel Xeon).", "r²SCAN single point, 6 runs (spin-polarised): from 7.2 min (32 atoms, 240 k-points) to 35 min (64 atoms, 24 k-points, cell with vacuum) on 16 vCPUs (Intel Xeon), summing to 98 min.", "r²SCAN single point, with its SCF unconverged (32 atoms, 64 k-points, spin-polarised, cell with vacuum): 62 min on 16 vCPUs (Intel Xeon).", "r²SCAN single point, with its SCF unconverged (64 atoms, 24 k-points, spin-polarised, cell with vacuum): 1.7 h on 32 vCPUs (Intel Xeon).", "r²SCAN single point, 2 runs (spin-polarised, cell with vacuum): 91 min (32 atoms, 64 k-points) and 2.4 h (64 atoms, 24 k-points) on 32 vCPUs.", "Together these used 256 vCPU-hours.", "These runs were for 5 cuts of its faces together."]}}